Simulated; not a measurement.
{"formula": "La5Ga2Al", "space_group": "I4/mcm", "property": "electric field gradients and quadrupole couplings", "method": {"name": "r²SCAN", "program": "dft", "known_error": "These runs use the DFT code's usual PAW data, as the ground state did."}, "notes": ["The gradients are for atoms at rest. Vzz is the tensor's principal value of largest size. A coupling is the size of eQVzz/h, for the isotope's tabulated quadrupole moment Q (Stone, IAEA, INDC(NDS)-0833, 2021). A site's number counts its element's sites in the structure's order.", "The gradients are those of the magnetic state, whose order, uneven filling of the orbitals or slight distortion can give a site a gradient or an asymmetry that the structure's symmetry forbids. Where it makes a site's atoms differ, the largest is given. An NQR line leaves out the hyperfine field of that order, which would split it."], "caution": "Some of these results are doubtful; see the notes after them.", "values": {"sites": {"La1": {"Vzz_1e21_V_per_m2": 7.43, "asymmetry": 0.0, "isotope": "139La", "quadrupole_coupling_size_MHz": 37.0, "highest_NQR_line_MHz": 7.93}, "La2": {"Vzz_1e21_V_per_m2": 9.68, "asymmetry": 0.27, "isotope": "139La", "quadrupole_coupling_size_MHz": 48.2, "highest_NQR_line_MHz": 10.3}, "Ga": {"Vzz_1e21_V_per_m2": 1.87, "asymmetry": 0.45, "isotope": "69Ga", "quadrupole_coupling_size_MHz": 7.73, "highest_NQR_line_MHz": 3.99}, "Al": {"Vzz_1e21_V_per_m2": 0.53, "asymmetry": 0.0, "Vzz_axis": "along c (towards a neighbouring La)", "isotope": "27Al", "quadrupole_coupling_size_MHz": 1.87, "highest_NQR_line_MHz": 0.561}}}, "structure": {"cell": {"a": 8.162, "c": 14.659}, "sites": [["La", "4c", 0, 0, 0], ["La", "16l", 0.1766, 0.6766, 0.1494], ["Ga", "8h", 0.3862, 0.8862, 0], ["Al", "4a", 0, 0, 0.25]], "relaxed_in": "r²SCAN", "starting_structure": "a calculated one from the Alexandria database"}, "ground_state": {"method": "r²SCAN", "program": "dft", "energy_above_hull_meV_per_atom": 25, "magnetic_order": "ferromagnetic", "kind_of_order_is_decided_in_this_method": false}, "notes_on_the_results": {"notes": ["By Löwdin's projections in the DFT code, Al's p orbital along the axis of Vzz holds 0.81 electrons, and the two across it 0.82 each on average. These counts move charge from anions to cations, so they compare only between sites with like neighbours, and to about 0.03 electron. In our tests an imbalance of under 0.2 electron followed the gradient poorly.", "At La1, La2 and Ga, a coarser mesh of k-points may change the gradient by up to a quarter, or by 0.04 × 10²¹ V/m² where it is small.", "The remaining notes are on the crystal's structure and ground state.", "DFT often gives a metal weak moments that the real one lacks, so this one's may not be real."]}, "run_times": {"this_property": ["r²SCAN single point with electric field gradients (16 atoms, 432 k-points, spin-polarised): 5.2 min on 16 vCPUs (Intel Xeon).", "r²SCAN single point with electric field gradients on a coarser k-mesh as a check (16 atoms, 200 k-points, spin-polarised): 5.7 min on 4 vCPUs (Intel Xeon).", "r²SCAN single point, 2 runs (16 atoms, 200 k-points, spin-polarised): 62 to 71 s each on 16 vCPUs (AMD EPYC).", "Together these used 2.4 vCPU-hours."]}}